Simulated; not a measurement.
{"formula": "Cu2ZnSnSe4", "space_group": "I-42m", "property": "the optical frequencies, with the atoms that move in each", "method": {"name": "lattice dynamics at Γ, starting from the crystal as relaxed in PBE+D3", "program": "our DFT code", "run_in": "PBE+D3", "as_run": ["Our DFT code calculated the vibrations at Γ by perturbation theory in PBE+D3, for the relaxed crystal."], "in_general": "The harmonic frequencies at the zone centre of the primitive cell are calculated in the ground state's own method and magnetic order, for a metal or an insulator. They leave out the longitudinal shift, anharmonicity and the rest of the zone, so they can't show that a crystal is stable. Against 15 or more crystals' measurements, r²SCAN's and HSE06's highest frequency was typically 2 or 3% off, more if soft. Our DFT code gives the force constants, or VASP the forces on displaced atoms, from which our own scripts take them. The scripts impose the crystal's symmetry and the acoustic sum rule, and find the modes."}, "notes": ["Our DFT code calculated the vibrations at Γ by perturbation theory in PBE+D3, for the relaxed crystal."], "values": {"lowest_optical_vibration_at_Γ_in_cm⁻¹": 52, "highest_vibration_at_Γ_without_the_longitudinal_shift_in_cm⁻¹": 225}, "structure": {"cell": {"a": 5.68, "c": 11.36}, "sites": [["Cu", "4d", 0, 0.5, 0.25], ["Zn", "2a", 0, 0, 0], ["Sn", "2b", 0, 0, 0.5], ["Se", "8i", 0.2398, 0.2398, 0.1355]], "relaxed_in": "PBE+D3", "starting_structure": "a calculated one from the Materials Project"}, "notes_on_the_results": {"notes": ["Optical vibrations at Γ in cm⁻¹, each with the element that has the largest share of its kinetic energy: 52 (×2, 39% Se), 61 (71% Cu), 75 (34% Sn), 80 (×2, 39% Se), 153 (79% Cu), 157 (×2, 60% Cu), 172 (100% Se), 179 (100% Se), 186 (100% Se), 191 (×2, 49% Se), 203 (×2, 61% Se), 210 (71% Se), 215 (×2, 61% Se), 221 (49% Zn), 225 (64% Se).", "Each element's frequency in cm⁻¹, if one of its atoms moved in every primitive cell, all in step, with the other atoms held, as a root mean square over sites and directions: Cu 139, Zn 153, Sn 151 and Se 167. The root mean square of all the frequencies at Γ, with the three acoustic ones as zero, is 157 cm⁻¹."], "on_the_method": {"caveats": ["This is the stannite ordering. Neutron studies find the kesterite ordering, with Cu and Zn partly mixed."]}}, "run_times": {"this_calculation": ["Our DFT code, PBE+D3 DFPT Γ-point phonons with their ground state (8 atoms, 432 k-points): 2.2 min on 16 vCPUs (AMD EPYC)."]}}